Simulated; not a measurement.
{"series": "adsorption of a growth species, as the reaction changes (crystal: AlSb; face: (110); cover: none)", "what_changes": "the reaction", "about": "These values are gathered from the members' own records, and the series may have further members that aren't given here. A pair of members is compared in the methods that have both. The methods disagree on it if two put it in opposite orders, each by more than any stated margin, and it's otherwise too close to tell if one is within that margin. Signs are counted likewise. A percentage is null where the mean size is within the margin. Agreement between methods doesn't show that they're right.", "quantities": [{"quantity": "the adsorption energy, in eV", "methods_and_checks": ["Plane-wave PAW DFT on slabs in the DFT code, with no zero-point terms. A learned potential proposed the structures, r²SCAN+rVV10 converged them, and any other method is a single point on those. This sort of step hasn't been checked against measurements. Where 17 of our saddles' energies from the gas were set against experiments, mostly for small molecules on silicon and metals, r²SCAN+rVV10 was off by 0.38 eV on average (70% of their mean size), and too low in 16. On the same structures the error was 0.30 eV (55%) in rev-vdW-DF2, 0.28 eV (51%) in RPBE. RPBE has no dispersion term, so can put a state that dispersion binds, as it does a large adsorbed molecule, far too high. The methods' agreement is therefore also counted without it."], "members": [{"member": "As₂(g) → As₂*", "r²SCAN+rVV10": -1.62, "HSE06-D3(BJ)": -2.06, "rev-vdW-DF2": -1.45, "RPBE": -0.7, "ωB97M-V": -1.33}, {"member": "As₄(g) → As₄*", "r²SCAN+rVV10": -0.93, "HSE06-D3(BJ)": -1.42, "rev-vdW-DF2": -0.89, "RPBE": -0.02, "ωB97M-V": -0.79}, {"member": "GaCH₃(g) → GaCH₃*", "r²SCAN+rVV10": -1.85, "HSE06-D3(BJ)": -1.89, "rev-vdW-DF2": -1.57, "RPBE": -1.15, "ωB97M-V": -1.53}, {"member": "GaCl(g) → GaCl*", "r²SCAN+rVV10": -1.71, "HSE06-D3(BJ)": -1.83, "rev-vdW-DF2": -1.46, "RPBE": -0.84, "ωB97M-V": -1.46}, {"member": "InCH₃(g) → InCH₃*", "r²SCAN+rVV10": -1.9, "HSE06-D3(BJ)": -1.98, "rev-vdW-DF2": -1.59, "RPBE": -1.12, "ωB97M-V": -1.7}, {"member": "P₂(g) → P₂*", "note": "Its own record lists a doubt.", "r²SCAN+rVV10": -1.36, "HSE06-D3(BJ)": -1.7, "rev-vdW-DF2": -1.27, "RPBE": -0.57, "ωB97M-V": -0.84}], "agreement": {"margin": 0.03, "all methods but RPBE": {"on_each_member's_sign": {"agree": 6, "disagree": 0}, "on_each_pair's_order": {"agree": 11, "disagree": 3, "too_close_to_tell": 1}}, "all methods": {"on_each_member's_sign": {"agree": 5, "disagree": 0, "too_close_to_tell": 1}, "on_each_pair's_order": {"agree": 11, "disagree": 3, "too_close_to_tell": 1}}, "HSE06-D3(BJ) against r²SCAN+rVV10": {"on_each_member's_sign": {"agree": 6, "disagree": 0}, "on_each_pair's_order": {"agree": 12, "disagree": 3}, "mean_difference": -0.252, "mean_absolute_difference_as_percent_of_the_mean_size": 16.1, "mean_absolute_difference_in_changes_between_members_as_percent_of_their_mean_size": 55.4}, "rev-vdW-DF2 against r²SCAN+rVV10": {"on_each_member's_sign": {"agree": 6, "disagree": 0}, "on_each_pair's_order": {"agree": 13, "disagree": 0, "too_close_to_tell": 2}, "mean_difference": 0.19, "mean_absolute_difference_as_percent_of_the_mean_size": 12.2, "mean_absolute_difference_in_changes_between_members_as_percent_of_their_mean_size": 31.2}, "ωB97M-V against r²SCAN+rVV10": {"on_each_member's_sign": {"agree": 6, "disagree": 0}, "on_each_pair's_order": {"agree": 15, "disagree": 0}, "mean_difference": 0.287, "mean_absolute_difference_as_percent_of_the_mean_size": 18.4, "mean_absolute_difference_in_changes_between_members_as_percent_of_their_mean_size": 35.9}, "RPBE against r²SCAN+rVV10": {"on_each_member's_sign": {"agree": 5, "disagree": 0, "too_close_to_tell": 1}, "on_each_pair's_order": {"agree": 14, "disagree": 0, "too_close_to_tell": 1}, "mean_difference": 0.828, "mean_absolute_difference_as_percent_of_the_mean_size": 53.0, "mean_absolute_difference_in_changes_between_members_as_percent_of_their_mean_size": 24.5}}}]}